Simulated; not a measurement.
{"property": "the formation energy and dipole of a step, from a vicinal face", "crystal": "fcc Pb", "terrace": "(111)", "step": "the A step (close-packed, with a square microfacet)", "vicinal_face": "(223)", "PBEsol_sizes_ang": {"terraces' width": 14.09, "step's period": 3.49, "step's height": 2.85}, "series": ["The A step (close-packed, with a square microfacet) on Pb(111), by the terraces' width", "The A step (close-packed, with a square microfacet) between (111) terraces, on the (223) faces of fcc crystals, by the crystal"], "method": "Plane-wave PAW DFT in VASP 6.6.1, in r²SCAN+rVV10, PBEsol, RPBE and LDA, with the dataset Pb_d (made for PBE), a cutoff of 400 eV and 0.3 eV of first-order Methfessel–Paxton smearing, from which the energies are extrapolated to none. In rVV10, b is 11.95. PBEsol relaxed the atoms, keeping their symmetry, until no force passed 0.007 eV/Å, with rough real-space projectors and 54 k-points in the whole zone. Each method's energy is a single point on that structure, stretched to the method's own bulk lattice, on 80 k-points in PBEsol and as dense a mesh in the others. Each slab's energy includes a small correction for the truncation of its Ewald sum. The runs have no spin. There is no spin–orbit, zero-point or thermal term. No reconstruction was tried, though some real faces and edges have one.", "definitions": "A vicinal face is a regular staircase of terraces and steps, each one layer high. The step's energy is the face's energy less that of its terraces, for each period or length of step, so it includes the steps' interaction at this spacing. The terraces' part is read from a straight line through the energies of relaxed flat slabs of 3 to 9 layers, whose single points have 1024 k-points, at as many Pb atoms for the area projected on the terrace. That fit, and the mean that gives the terrace's work function, weight the thicker slabs more. The dipole is the fall in the work function from the flat terrace's, times the face's area for each period of step and the vacuum's permittivity, and is positive with its positive end outward. Each slab was cut from the bulk crystal with a centre of inversion, so that its two faces are alike, and no atom is held. Lengths are in Å, and atoms are listed from the outermost in. Neighbours are those within 4.18 Å as cut. An atom's move and the mean change in its distances to them are from the slab as cut.", "known_errors": "This method missed our check against 13 measured step energies, some of which are free energies at high temperature. r²SCAN+rVV10's median error was 17% (PBEsol 11%, LDA 14%, RPBE 41%), within our mark of 20%, but only 61% of clearly different pairs came in the right order, where we asked for 80%. Its eight values on Cu, Ag, Pt and Pb were all within 20%, and two on TiN(100) within 31%. On Nb(110) it was five times the measured value, whose surface probably held oxygen. Its dipoles were 28% under the measured one on Cu(111), and 76% under on Pt(111). In PBEsol tests, steps' energies on Cu(111), Cu(100), Ru(0001), Mo(110) and Ir(111) stayed within ±1.5% in slabs 16 to 24 Å thick. Al's were up to 17% higher at 18 Å than at 24 Å with a denser k-mesh and wider smearing, and their dipoles were up to 3.5 times as large, or of the other sign. From 24 to 36 Å, four of Al's then stayed within ±3%, though their dipoles still moved by 10 to 28%. One on Ir(110) varied by ±9% from 18 to 30 Å, one on Pb(100) by ±10% from 18 to 24 Å, and one on Pb(111) by ±13% from 18 to 36 Å. On wide terraces of Cu and Ag, a k-mesh 1.7 times as dense each way moved them by 1 to 3%. Relaxing in each method moved those on Cu, Ru, Mo and TiN(100) by at most 0.5%. None of 13 steps found a lower structure when shaken in a cell twice as long.", "step_energy_meV_per_period": {"r²SCAN+rVV10": 131, "PBEsol": 137, "RPBE": 82, "LDA": 146}, "step_energy_meV_per_ang": {"r²SCAN+rVV10": 37.3, "PBEsol": 39.2, "RPBE": 22.8, "LDA": 42.2}, "agreement": "The methods agree on its sign, and their range is 51% of their mean.", "changes_in_PBEsol's_energy_per_period_in_numerical_checks": {"a slab about 13 Å thick in place of 18": "-83 meV (61%)", "a k-mesh about 1.25 times as coarse each way": "+9 meV (6%)", "the two flat slabs of the nearest thicknesses in place of the line through all": "+13 meV (9%)"}, "vicinal_face's_surface_energy_J_per_m2": {"r²SCAN+rVV10": 0.498, "PBEsol": 0.424, "RPBE": 0.229, "LDA": 0.477}, "vicinal_face's_work_function_eV": {"r²SCAN+rVV10": 3.87, "PBEsol": 3.83, "RPBE": 3.6, "LDA": 4.06}, "step_dipole_debye_per_period": {"r²SCAN+rVV10": -0.031, "PBEsol": -0.016, "RPBE": -0.011, "LDA": -0.022}, "change_in_PBEsol's_dipole_on_the_thinner_slab": "+0.094 debye", "in_PBEsol": {"missing_neighbours_per_period_beyond_the_terraces'": 2.0, "estimate_from_the_terrace's_energy_and_square_roots_of_neighbour_counts_meV_per_period": 190, "fall_in_the_step's_energy_by_relaxation_meV_per_period": 60, "slab": {"face": "(223)", "atoms": {"Pb": 30}, "thickness_in_the_terrace's_layers": 6.4, "cell_ang": [[3.486, 0.0, 0.0], [0.0, 14.372, 0.0], [0.0, 0.0, 29.3]], "upper_face's_atoms_that_lack_neighbours": ["Pb at 2.61 14.10 23.06; 7 neighbours; moved by +0.00 -0.06 -0.25; bonds -3.0%", "Pb at 0.87 11.24 22.63; 9 neighbours; moved by +0.00 +0.04 -0.09; bonds -1.3%", "Pb at 2.61 8.22 22.07; 9 neighbours; moved by +0.00 -0.03 -0.06; bonds -1.0%", "Pb at 0.87 5.33 21.48; 9 neighbours; moved by +0.00 +0.04 -0.05; bonds -1.3%", "Pb at 2.61 2.35 20.97; 10 neighbours; moved by +0.00 +0.03 +0.05; bonds -0.4%"]}}, "terrace's_surface_energy_J_per_m2": {"r²SCAN+rVV10": 0.466, "PBEsol": 0.388, "RPBE": 0.208, "LDA": 0.439}, "terrace's_work_function_eV": {"r²SCAN+rVV10": 3.85, "PBEsol": 3.82, "RPBE": 3.59, "LDA": 4.05}, "bulk_lattices_ang": {"r²SCAN+rVV10": {"a": 4.96}, "PBEsol": {"a": 4.929}, "RPBE": {"a": 5.107}, "LDA": {"a": 4.885}}, "doubts": ["Some of these results are doubtful; see the notes after them."], "notes_on_the_results": {"doubts": ["A numerical check moves PBEsol's 137 meV by 83 meV, so the values may be off by about as much.", "The thinner slab moves PBEsol's dipole of -0.016 debye by 0.094, so the dipoles are only rough."]}, "run_times": ["r²SCAN+rVV10 fit of a bulk lattice, in VASP (1 atoms): 115 s on 16 vCPUs (Intel Xeon).", "PBEsol fit of a bulk lattice, in VASP (1 atoms): 33 s on 16 vCPUs (AMD EPYC).", "RPBE fit of a bulk lattice, in VASP (1 atoms): 45 s on 16 vCPUs (Intel Xeon).", "LDA fit of a bulk lattice, in VASP (1 atoms): 26 s on 16 vCPUs (Intel Xeon).", "PBEsol relaxation of a slab, in VASP, 9 runs (3 to 30 atoms): 32 to 2,816 s each on 16 vCPUs (AMD EPYC, Intel Xeon).", "r²SCAN+rVV10 single point of a slab, in VASP, 8 runs (3 to 30 atoms): 202 to 3,278 s each on 16 vCPUs (AMD EPYC, Intel Xeon).", "PBEsol single point of a slab, in VASP, 10 runs (3 to 30 atoms): 62 to 1,865 s each on 16 vCPUs (AMD EPYC).", "RPBE single point of a slab, in VASP, 8 runs (3 to 30 atoms): 36 to 1,771 s each on 16 vCPUs (AMD EPYC, Intel Xeon).", "LDA single point of a slab, in VASP, 8 runs (3 to 30 atoms): 36 to 1,469 s each on 16 vCPUs (AMD EPYC, Intel Xeon)."]}